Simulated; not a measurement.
{"formula": "LaMgCo", "space_group": "Cmcm", "property": "altermagnetism and spin splitting", "method": {"name": "r²SCAN", "program": "dft", "known_error": "Its classing of a given order agreed with a second analysis for all 137 antiferromagnets in our tests, so it is as sure as the calculated order and structure."}, "notes": ["The remaining notes are on the crystal's structure and ground state.", "r²SCAN puts the magnetic metals Cr, Fe and Co too low in energy beside many of their compounds, so one that has been made can seem unstable, most of all where that element is among its competing phases.", "r²SCAN can give a metal moments that are too large, or that the real one lacks, and can choose the wrong order."], "values": {"is_altermagnet": false, "largest_spin_moment_within_a_sphere_μB": 1.57}, "structure": {"cell": {"a": 4.186, "b": 17.817, "c": 3.924}, "sites": [["La", "4c", 0, 0.0928, 0.25], ["Mg", "4c", 0, 0.2942, 0.25], ["Co", "4c", 0, 0.4686, 0.25]], "relaxed_in": "r²SCAN", "starting_structure": "a calculated one from the Alexandria database"}, "ground_state": {"method": "r²SCAN", "program": "dft", "energy_above_hull_meV_per_atom": 77, "magnetic_order": "antiferromagnetic"}, "notes_on_the_results": {"notes": ["In the calculated order, spins are parallel out to 3.92 Å, and opposed in all of the Co–Co pairs at 4.19 Å and in all at 4.76 Å. The real crystal's pattern can be another.", "It isn't an altermagnet, since a translation takes one spin's atoms to the other's, which makes the two spins' bands the same at every k-point. None of the orders that were searched is one."]}}